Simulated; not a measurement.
{"formula": "V4Ru4Pt5", "space_group": "I4/m", "property": "magnetic ground state among collinear orders", "method": {"name": "r²SCAN", "program": "dft", "known_error": "On metals of V to Ni other than oxides and halides in our tests, it told rightly whether a magnet has a net moment or is an antiferromagnet in 82 of 96, made strong magnets' net moments 14% too large on average, and gave moments to 13 of 22 that have no magnetic order. Its competing phases and elements may have used any of our builds. Put on one zero, their energies agreed within 0.13 meV per atom in nine of ten, but about one magnetic run in fifty ended in another state."}, "notes": ["The moments are spins alone, and a site's is that within a sphere whose radius is about 0.4 of its atom's shortest bond.", "A label such as Pt2 counts that element's sites, in the structure's order.", "The values with spin–orbit coupling rest on a further run, with no atom moved and the spins started along c. All the others leave it out.", "The polarisation is averaged over about 0.1 eV.", "Moments that are too large can reverse the polarisation's sign, as they do in iron.", "In our tests r²SCAN made most magnetic metals' net moments too large, a few by over half. A weak moment can be several times too large, and even a large one may not be real."], "caution": "Some of these results are doubtful; see the notes after them.", "structure": {"cell": {"a": 9.765, "c": 3.849}, "sites": [["V", "8h", 0.1466, 0.237, 0], ["Ru", "8h", 0.0803, 0.6141, 0], ["Pt", "2a", 0, 0, 0], ["Pt", "8h", 0.3046, 0.4538, 0]], "relaxed_in": "r²SCAN", "starting_structure": "a calculated one from the Alexandria database"}, "values": {"magnetic_order": "ferromagnetic", "kind_of_order_is_decided_in_this_method": true, "net_moment_μB_per_formula_unit": 2.81, "magnetisation_T": 0.18, "site_moments_μB": {"V": 1.02, "Ru": -0.4, "Pt2": -0.03}, "spin_polarisation_at_fermi_level_percent": 10, "with_spin_orbit": {"sizes_of_spin_moments_μB": {"V": 0.99, "Ru": 0.38}, "net_spin_moment_μB_per_formula_unit": 2.76}, "without_it_on_the_same_k_points": {"sizes_of_spin_moments_μB": {"V": 1.01, "Ru": 0.41}, "net_spin_moment_μB_per_formula_unit": 2.73}, "list_of_orders": [{"order": "parallel spins", "energy_meV_per_magnetic_atom": 0}, {"order": "spins opposed in 2/3 of the Ru–V pairs at 2.65 Å, none of the V–V pairs at 2.80 Å and half at 3.85 Å (0.2 μB on Ru)", "energy_meV_per_magnetic_atom": 19.5}, {"order": "spins opposed in all of the V–V pairs at 2.80 Å and 1/4 at 3.85 Å (0.5 μB on V and 0.1 μB on Ru)", "energy_meV_per_magnetic_atom": 57}]}, "ground_state": {"method": "r²SCAN", "program": "dft", "energy_above_hull_meV_per_atom": 105}, "notes_on_the_results": {"notes": ["By their coarse meshes of k-points, the list's energies can be several meV off.", "The opposed moments on Ru are too small to count in the order's name, and over 0.5 μB they would make it ferrimagnetic.", "This is the lowest state found from 11 collinear starts. The list's distances and energies, per V, are from rougher runs with fewer k-points, on the structure relaxed from parallel spins. With the two compared states relaxed and with the full k-points, the best other state lies 19.0 meV per V higher. The list leaves out further states, from +58 up."]}}